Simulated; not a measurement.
{"formula": "MnS", "space_group": "Fm-3m", "property": "the elastic constants, and the bulk, shear and Young's moduli", "method": {"name": "small strains, starting from the crystal as relaxed in revPBE", "program": "our DFT code", "run_in": "revPBE", "as_run": ["Our DFT code strained the relaxed crystal, in revPBE."], "in_general": "The cell is strained slightly along each independent direction, its atoms are relaxed, and the elastic constants are read from the stresses, in the ground state's own method and magnetic order. The moduli are Hill's means for a dense polycrystal at 0 K. They say how a perfect crystal gives at first, and nothing of when it yields or breaks. Our DFT code, VASP or ABINIT gives the forces and stresses, and our own scripts fit the constants to them. Outside our DFT code they also relax the atoms, and they correct VASP's stress for its cutoff."}, "notes": ["Our DFT code strained the relaxed crystal, in revPBE."], "structure": {"cell": {"a": 5.189}, "sites": [["Mn", "4a", 0, 0, 0], ["S", "4b", 0.5, 0.5, 0.5]], "relaxed_in": "revPBE", "starting_structure": "a measured one from the Crystallography Open Database"}, "values": {"bulk_modulus_in_GPa": 72, "shear_modulus_in_GPa": 39, "Young's_modulus_in_GPa": 99}, "notes_on_the_results": {"notes": ["Elastic constants in GPa (atoms relaxed under strains of about 1%, averaged over magnetic domains): C₁₁ = 125, C₁₂ = 45.7, C₄₄ = 38.6.", "A polycrystal, by Hill's mean: bulk modulus 72.0 GPa, shear modulus 38.9 GPa, Young's modulus 98.9 GPa, Poisson's ratio 0.27."]}, "run_times": {"this_calculation": ["Our DFT code, revPBE relaxation in a fixed cell for the elastic constants, 5 runs (4 atoms, 256 k-points, spin-polarised, 1 step): 2 to 14 s each on 4 vCPUs, summing to 38 s."]}}